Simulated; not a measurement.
{"formula": "Y2CrGaC", "space_group": "P4/mmm", "property": "Bader charges", "method": {"name": "r²SCAN, with Bader's analysis of the density", "program": "our DFT code", "known_error": "In our tests on over 100 crystals, our DFT code's and VASP's mean charges of an element differed by 0.01 e in the median, and by about 0.3 e at most, in perchlorates, where our DFT code's match a calculation with all the electrons."}, "notes": ["A Bader charge is not an oxidation state: in a salt it's usually smaller, and in an alloy it also counts how the atoms share the space.", "Our own script averages the atoms' charges, and gives any maximum of the density on a bond between two like atoms of a non-metal or metalloid to those atoms.", "Electrons between the atoms, as in an electride, count as an atom's unless the density has a maximum there.", "The remaining notes are on the crystal's structure and ground state.", "r²SCAN puts the magnetic metals Cr, Fe and Co too low in energy beside many of their compounds, so one that has been made can seem unstable, most of all where that element is among its competing phases.", "r²SCAN can give a metal moments that are too large, or that the real one lacks, and can choose the wrong order."], "structure": {"cell": {"a": 4.958, "c": 3.918}, "sites": [["Y", "2e", 0, 0.5, 0.5], ["Cr", "1a", 0, 0, 0], ["Ga", "1c", 0.5, 0.5, 0], ["C", "1b", 0, 0, 0.5]], "relaxed_in": "r²SCAN", "starting_structure": "a calculated one from the Alexandria database"}, "values": {"mean_charges_e": {"Y": 1.64, "Cr": 0.37, "Ga": -1.58, "C": -2.06}, "mean_basin_volumes_Å3": {"Y": 16.0, "Cr": 17.4, "Ga": 31.3, "C": 15.7}}, "ground_state": {"method": "r²SCAN", "program": "our DFT code", "energy_above_hull_meV_per_atom": 52, "magnetic_order": "antiferromagnetic"}, "run_times": {"this_property": ["Our DFT code, r²SCAN single point with Bader charges (10 atoms, 448 k-points, spin-polarised): 75 s on 4 vCPUs (Intel Xeon)."]}}